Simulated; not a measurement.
{"formula": "La6Ru2Ge", "space_group": "C2/c", "property": "Bader charges", "method": {"name": "r²SCAN, with Bader's analysis of the density", "program": "our DFT code", "known_error": "In our tests on over 100 crystals, our DFT code's and VASP's mean charges of an element differed by 0.01 e in the median, and by about 0.3 e at most, in perchlorates, where our DFT code's match a calculation with all the electrons."}, "notes": ["Sites are numbered by element in the order of the structure's list, and are given only where an element's atoms differ by 0.05 e or more.", "A Bader charge is not an oxidation state: in a salt it's usually smaller, and in an alloy it also counts how the atoms share the space.", "Our own script averages the atoms' charges, and gives any maximum of the density on a bond between two like atoms of a non-metal or metalloid to those atoms.", "Electrons between the atoms, as in an electride, count as an atom's unless the density has a maximum there."], "caution": "The crystal's structure or ground state is in some doubt; see the notes after the results.", "structure": {"cell": {"a": 15.678, "b": 10.955, "c": 6.429, "beta": 105.71}, "sites": [["La", "8f", 0.0992, 0.0895, 0.1139], ["La", "8f", 0.116, 0.4324, 0.1886], ["La", "8f", 0.1849, 0.2464, 0.708], ["Ru", "8f", 0.2372, 0.0054, 0.9782], ["Ge", "4e", 0, 0.6801, 0.25]], "relaxed_in": "r²SCAN", "starting_structure": "a calculated one from the Alexandria database"}, "values": {"mean_charges_e": {"La": 0.84, "Ru": -1.6, "Ge": -1.85}, "charges_of_unlike_sites_e": {"La1": 0.59, "La2": 0.89, "La3": 1.06}, "mean_basin_volumes_Å3": {"La": 29.0, "Ru": 26.9, "Ge": 38.0}}, "ground_state": {"method": "r²SCAN", "program": "our DFT code", "energy_above_hull_meV_per_atom": 125, "magnetic_order": "ferromagnetic", "kind_of_order_is_decided_in_this_method": false}, "notes_on_the_results": {"notes": ["The remaining notes are on the crystal's structure and ground state.", "The magnetic order is undecided, since the lowest states are too close to rank with confidence. DFT often gives a metal weak moments that the real one lacks, so this one's may not be real."]}, "run_times": {"this_property": ["Our DFT code, r²SCAN single point with Bader charges, 2 runs (18 atoms, 192 k-points, spin-polarised): 3.1 to 9.1 min each on 16 vCPUs (Intel Xeon)."]}}